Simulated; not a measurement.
{"formula": "LaVON2", "space_group": "P1", "property": "spin–orbit splittings at the band edges", "method": {"name": "r²SCAN with spin–orbit coupling", "program": "dft", "known_error": "In our tests on 11 semiconductors with no atom heavier than tellurium, r²SCAN's split-off energies were typically 5% under the measured ones (in Carrier and Wei, arXiv:cond-mat/0403409), while its gaps are usually too narrow, and its spin splittings have had only one test against measurement (Sakano et al., arXiv:1205.3005)."}, "notes": ["The bands, and so the gap, were made self-consistent with spin–orbit coupling, with no atom moved.", "Coordinates of k are in the reciprocal axes of the conventional cell.", "The remaining notes are on the crystal's structure and ground state.", "The gap in r²SCAN is typically 20 to 30% too narrow, by our tests."], "values": {"r²SCAN_gap_without_the_coupling_eV": 1.12, "r²SCAN_gap_with_the_coupling_eV": 1.12, "valence_top_at": "zone-boundary point k = (0.5, 0.5, 0)", "conduction_bottom_at": "Γ", "valence_spin_splitting_meV": 0, "valence_spin_splitting_coefficient_α_eV_Å": "under 0.05", "conduction_spin_splitting_meV": 0, "conduction_spin_splitting_coefficient_α_eV_Å": "under 0.05"}, "structure": {"cell": {"a": 5.512, "b": 5.473, "c": 9.608, "alpha": 74.09, "beta": 74.76, "gamma": 61.19}, "sites": [["La", "1a", 0, 0, 0], ["La", "1a", 0.2312, 0.2567, 0.2571], ["La", "1a", 0.4592, 0.5146, 0.5199], ["La", "1a", 0.7191, 0.7668, 0.7552], ["V", "1a", 0.0645, 0.1682, 0.6288], ["V", "1a", 0.3819, 0.3614, 0.8989], ["V", "1a", 0.6089, 0.6053, 0.147], ["V", "1a", 0.8407, 0.9005, 0.3903], ["O", "1a", 0.2598, 0.7498, 0.7289], ["O", "1a", 0.3005, 0.2148, 0.7249], ["O", "1a", 0.8347, 0.7189, 0.2123], ["O", "1a", 0.9948, 0.5006, 0.954], ["N", "1a", -0.0156, 0.4924, 0.5011], ["N", "1a", 0.306, 0.7283, 0.2637], ["N", "1a", 0.4571, 0.5292, 0.0028], ["N", "1a", 0.4993, 0.9915, 0.4647], ["N", "1a", 0.4844, 1.0218, 0.0003], ["N", "1a", 0.7856, 0.2355, 0.2286], ["N", "1a", 0.7611, 0.2556, 0.7613], ["N", "1a", 0.9554, 0.0111, 0.5071]], "relaxed_in": "r²SCAN", "starting_structure": "a calculated one from the Open Quantum Materials Database"}, "ground_state": {"method": "r²SCAN", "program": "dft", "energy_above_hull_meV_per_atom": 20, "magnetic_order": "none"}, "notes_on_the_results": {"notes": ["Without the coupling, neither edge is a threefold level that lies clear of the other bands, so no split-off energy is given.", "Spins at the valence edge: the band's two branches lie within 1 meV of each other. Near the zone-boundary point k = (0.5, 0.5, 0) they have no splitting that is linear in k, or one with a coefficient under 0.05 eV Å. The fit gives about 0.038, which is too small to be resolved here.", "Spins at the conduction edge: the band's two branches lie within 1 meV of each other. Near Γ they have no splitting that is linear in k, or one with a coefficient under 0.05 eV Å. The fit gives about 0.026, which is too small to be resolved here."]}, "run_times": {"this_property": ["r²SCAN+SOC single point with band energies (20 atoms, 40 k-points, with a search for the band edges over many further k-points): 79 s on 16 vCPUs (AMD EPYC)."]}}